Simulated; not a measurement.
{"formula": "TiTa2O6", "space_group": "C2/m", "property": "relaxed structure and formation energy", "method": {"name": "r²SCAN+U (U = 1.4 eV on Ti)", "program": "dft", "known_error": "On oxides and halides with a U in our tests, it missed measured formation enthalpies by 0.03 eV per atom and volumes by 1% on average. Its competing phases and elements may have used any of our builds. Put on one zero, their energies agreed within 0.13 meV per atom in nine of ten, but about one magnetic run in fifty ended in another state."}, "notes": ["A learned potential took the relaxation's first steps, and DFT finished it. No distortion of lower symmetry was looked for, except any that an order of spins or orbitals brings, so the crystal may be unstable against one.", "The values with spin–orbit coupling rest on a further run, with no atom moved and the spins started along c. All the others leave it out.", "The hull is built from a list of measured and predicted phases of these elements, in the same method. Most of those were relaxed by a learned potential and then loosely by DFT, which in a few left the potential's cell as it was.", "The energies of the metals with a U, and of O₂, F₂ and Cl₂, each have a shift that is fitted to measured formation enthalpies.", "A label such as Ta1 counts that element's sites, in the structure's order.", "The formation energy is relative to Ti's fitted energy, bcc Ta and O₂'s fitted energy.", "In our tests on six oxides and oxyhalides of Ti or V with one d electron, the gap in r²SCAN with a U was 0.1 to 0.7 eV too narrow in three, but about 0.8 too wide in the three whose measured gaps are only 0.1 to 0.2 eV.", "r²SCAN+U can choose the wrong magnetic order, or give one to a crystal that really has none.", "A U can give moments to a compound with one d electron that really has none, as it does the metal SrVO₃, and VO₂, whose ions really pair."], "caution": "Some of these results are doubtful; see the notes after them.", "structure": {"cell": {"a": 9.036, "b": 6.807, "c": 7.383, "beta": 114.06}, "sites": [["Ti", "4i", 0.3387, 0, 0.3366], ["Ta", "2a", 0, 0, 0], ["Ta", "2c", 0, 0, 0.5], ["Ta", "4i", 0.323, 0, 0.8147], ["O", "4g", 0, 0.2999, 0], ["O", "4i", 0.0903, 0, 0.2946], ["O", "4i", 0.2253, 0, 0.0228], ["O", "4i", 0.4305, 0, 0.64], ["O", "8j", 0.1702, 0.2099, 0.6703]], "relaxed_in": "r²SCAN+U (U = 1.4 eV on Ti)", "before_relaxation": {"source": "a calculated one from the Materials Project", "space_group": "C2/m", "cell": {"a": 9.023, "b": 6.812, "c": 7.369, "beta": 114.59}, "sites": [["Ti", "4i", 0.3472, 0, 0.3459], ["Ta", "2a", 0, 0, 0], ["Ta", "2c", 0, 0, 0.5], ["Ta", "4i", 0.3203, 0, 0.8204], ["O", "4g", 0, 0.3006, 0], ["O", "4i", 0.0953, 0, 0.2967], ["O", "4i", 0.2284, 0, 0.0301], ["O", "4i", 0.4301, 0, 0.6394], ["O", "8j", 0.1706, 0.2112, 0.6712]]}}, "values": {"formation_energy_eV_per_atom": -3.12, "energy_above_hull_meV_per_atom": 35, "band_gap_eV": 0.16, "gap_is_direct": false, "least_direct_gap_eV": 0.28, "density_g_per_cm3": 8.1, "volume_Å3_per_atom": 11.52, "magnetic_order": "antiferromagnetic", "kind_of_order_is_decided_in_this_method": true, "net_moment_μB_per_formula_unit": 0.0, "formation_energy_with_spin_orbit_eV_per_atom": -3.117, "band_gap_with_spin_orbit_eV": 0.14, "dimensions_of_bonding": 3, "is_polar": false, "nearest_neighbours_Å": {"Ta–O": 1.91, "Ti–O": 1.98}, "neighbours": {"Ti": "6 O at 1.98 to 2.14 Å [TiO₆ octahedron, angles 80 to 97°]", "Ta1 and Ta3": "6 O at 1.91 to 2.12 Å [TaO₆ octahedron, uneven bonds, angles 80 to 94°]", "Ta2": "6 O (2 at 1.99 and 4 at 2.10 Å) [TaO₆ octahedron, angles 86 to 94°]", "O1": "3 Ta (1 at 2.04 and 2 at 2.12 Å)", "O2 and O3": "2 Ta at 1.97 to 2.06 Å and 1 Ti at 2.12 to 2.14 Å", "O4": "1 Ta at 1.91 Å and 2 Ti at 2.02 and 2.05 Å", "O5": "2 Ta at 1.97 and 2.10 Å and 1 Ti at 1.98 Å"}, "shortest_distances_of_other_pairs_Å": {"Ta–Ta": 2.9, "Ti–Ti": 2.93, "Ti–Ta": 3.06}, "lowest_mixture_of_other_formulas": [{"formula": "TiTaO4", "space_group": "I4_1md", "share_of_atoms": 0.667, "formation_energy_eV_per_atom": -3.238, "structure_is_from": "the Materials Project"}, {"formula": "Ta2O5", "space_group": "C2/c", "share_of_atoms": 0.233, "formation_energy_eV_per_atom": -3.196, "structure_is_by_analogy": true}, {"formula": "Ta4O5", "space_group": "P4_2/nmc", "share_of_atoms": 0.1, "formation_energy_eV_per_atom": -2.51, "structure_is_by_analogy": true}], "energy_above_that_mixture_meV_per_atom": 35}, "notes_on_the_results": {"notes": ["Through its 6 O, Ti shares edges with 1 Ti and 1 Ta, and corners with 8 Ta. Through its 6 O, Ta1 shares edges with 2 Ti, and corners with 8 Ta (Ta–O–Ta 130 to 136°). Through its 6 O, Ta2 shares edges with 2 Ta, and corners with 6 Ti and 2 Ta (Ta–O–Ta 136°). Through its 6 O, Ta3 shares edges with 2 Ta, and corners with 5 Ti and 3 Ta (Ta–O–Ta 130 to 133°).", "Another structure of this formula, one from the Materials Project in space group C2/m too, lies 4 meV per atom below the crystal, which counts as a tie, and has nearly the same volume.", "Occupations of the d shells' natural orbitals, out of 1 for each spin, with U = 1.4 eV on Ti: Ti, majority 0.93, 0.26, 0.19, 0.11, 0.10 and minority 0.23, 0.19, 0.09 × 2, 0.08.", "The electrons with a U may settle in several states, and this is the lowest that a search found in this cell.", "The band gap is indirect, from a point near k = (0, 0.5, 0.5) to the zone-boundary point k = (0.5, 0.5, 0). The least direct gap lies at the zone-boundary point k = (0.5, 0.5, 0). Here k is in the reciprocal axes of the conventional cell.", "Spin–orbit coupling changes the gap by at most a third, and on average narrows the direct gaps by under a third of the least one, so the bands are taken not to be inverted by it."]}, "run_times": {"relaxation_and_ground_state": ["r²SCAN+U single point, 5 runs (18 atoms): from 12 s (100 k-points, light settings) to 21 s (48 k-points, spin-polarised) on 4 vCPUs (AMD EPYC), summing to 89 s.", "r²SCAN+U single point, 3 runs (spin-polarised): from 22 s (18 atoms, 100 k-points, light settings) to 26 s (18 atoms, 196 k-points) on 16 vCPUs (AMD EPYC), summing to 70 s.", "r²SCAN+U search for the lowest filling of the orbitals, 2 runs (18 atoms, 16 k-points, spin-polarised, light settings): 19 to 30 s each on 4 vCPUs (AMD EPYC).", "r²SCAN+U relaxation (18 atoms, 192 k-points, spin-polarised, 10 steps): 3.7 min on 16 vCPUs (AMD EPYC).", "r²SCAN+U single point, 14 runs (spin-polarised): from 10 s (18 atoms, 100 k-points, light settings) to 74 s (18 atoms, 432 k-points) on 16 vCPUs (AMD EPYC), summing to 5.2 min.", "r²SCAN+U relaxation (18 atoms, 100 k-points, spin-polarised, 7 steps): 39 s on 16 vCPUs (AMD EPYC).", "r²SCAN+U single point with band energies, 3 runs (18 atoms, spin-polarised): from 15 s (60 k-points, bands at 13 k-points) to 64 s (196 k-points, bands at 181 k-points) on 16 vCPUs (AMD EPYC), summing to 1.9 min.", "r²SCAN+U+SOC single point with band energies, 2 runs (18 atoms, 60 k-points): 2.0 min (bands at 13 k-points) and 13 min (with a search for the band edges over many further k-points) on 16 vCPUs (AMD EPYC).", "Together these used 7.4 vCPU-hours."]}}